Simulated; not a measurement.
{"formula": "CaGe2O5", "space_group": "Pbam", "property": "surface energy and band edges", "of": {"face": "(1 0 0)", "termination": "2 O, with Ca at 0.16 Å beneath it as cut"}, "method": {"name": "r²SCAN on a slab, with HSE06 for the band edges that are marked so", "program": "dft", "known_error": "In our tests on ten faces, ionisation energies were on average 0.4 eV off in HSE06 and 0.8 in r²SCAN, and up to 1.1 and 1.7 too low (MgO), and seven faces' affinities 0.3 and 0.4 eV off on average, and up to 0.9 and 1.2; the surface energy is untested."}, "notes": ["The band edges are the crystal's own, and leave out the face's states in the gap.", "The cut breaks 12.6 Ca–O (2.38 to 2.43 Å) and 4.2 Ge–O (1.82 Å) bonds per nm², for the two new faces together.", "The slab is bare and stoichiometric. A learned potential (PET-OMat) chose its cut and starting positions, from which r²SCAN relaxed it, with its middle held. A reconstruction may have been missed.", "The remaining notes are on the crystal's structure and ground state.", "The measured crystal that matches it was made under high pressure, and may be only metastable at normal pressure.", "The gap in r²SCAN is typically 20 to 30% too narrow, by our tests."], "structure": {"cell": {"a": 7.314, "b": 8.294, "c": 5.722}, "sites": [["Ca", "4g", 0.1352, 0.3337, 0], ["Ge", "4e", 0, 0, 0.2466], ["Ge", "4h", 0.1086, 0.6458, 0.5], ["O", "4f", 0, 0.5, 0.2918], ["O", "4g", 0.1573, 0.0552, 0], ["O", "4h", 0.1567, 0.0719, 0.5], ["O", "8i", 0.1057, 0.7926, 0.2602]], "relaxed_in": "r²SCAN", "starting_structure": "a measured one from the Crystallography Open Database", "slab": {"atoms": 96, "thickness_A": 21.9, "surface_cell": {"a": 5.72, "b": 8.29, "gamma": 90.0}}}, "values": {"surface_energy_J_per_m2": 1.19, "ionisation_energy_eV": 7.34, "electron_affinity_eV": 3.57, "ionisation_energy_hse06_eV": 8.12, "electron_affinity_hse06_eV": 3.24, "gap_at_face_eV": 3.4, "filled_surface_states_above_valence_top_eV": 0.38, "tensile_surface_stress_averaged_over_directions_N_per_m": 0.0, "outer_atoms_move_out_from_slab_middle_A": {"O": {"least": 0.16, "greatest": 0.34}}}, "ground_state": {"method": "r²SCAN", "program": "dft", "energy_above_hull_meV_per_atom": 0, "magnetic_order": "none"}, "notes_on_the_results": {"notes": ["Relaxing forms new Ge–O bonds of 1.90 Å in place of severed ones."]}, "run_times": {"this_property": ["The learned potential PET-OMat, first guess at the structure, which DFT may not use (32 atoms): 13 s on 4 vCPUs (AMD EPYC).", "The learned potential PET-OMat, screening and relaxations of candidate slabs, 3 runs (at most 128 atoms): from 3.3 min (1 face) to 11 min (13 faces) on 16 vCPUs, summing to 18 min.", "r²SCAN relaxation in a fixed cell, 9 runs (cell with vacuum): from 26 s (64 atoms, 6 k-points, 6 steps) to 2.8 min (192 atoms, 4 k-points, 6 steps) on 16 vCPUs (AMD EPYC), summing to 12 min.", "r²SCAN single point, 12 runs (cell with vacuum): from 16 s (64 atoms, 6 k-points) to 2.2 min (192 atoms, 6 k-points) on 16 vCPUs (AMD EPYC), summing to 10 min.", "r²SCAN single point, 4 runs: from 17 s (32 atoms, 48 k-points) to 52 s (64 atoms, 6 k-points, cell with vacuum) on 4 vCPUs (AMD EPYC), summing to 1.8 min.", "r²SCAN single point with band energies, 4 runs (cell with vacuum): from 1.9 min (96 atoms, 12 k-points, bands at 29 k-points) to 5.6 min (192 atoms, 6 k-points, bands at 14 k-points) on 16 vCPUs (AMD EPYC), summing to 15 min.", "r²SCAN single point with band energies, 2 runs (32 atoms, bands at 1 k-point): 13 s (16 k-points) and 14 s (24 k-points) on 4 vCPUs (AMD EPYC).", "HSE06 single point with band energies (32 atoms, 16 k-points, bands at 1 k-point): 21 s on 16 vCPUs (AMD EPYC).", "HSE06 single point, 2 runs (128 atoms, 2 k-points, cell with vacuum): 40 to 58 min each on 32 vCPUs (Intel Xeon).", "HSE06 single point, 2 runs (64 atoms, 6 k-points, cell with vacuum): 11 to 12 min each on 16 vCPUs (AMD EPYC).", "Together these used 73 vCPU-hours.", "These runs were for 5 cuts of its faces together."]}}